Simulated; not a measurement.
{"material": "amorphous Ge₆₁Al₃₃Ti₆ oxide", "family": "optical oxide films and glasses", "design": {"base": "Ge", "second": "Al", "second_percent": 33, "third": "Ti", "third_percent": 6, "fourth": null, "fourth_percent": 0}, "nominal_atomic_percent": {"Al": 11.64, "Ge": 21.52, "O": 64.73, "Ti": 2.12}, "method": "One cell of this glass, which learned potentials quenched from the melt and DFT then relaxed. One cell's values scatter about the glass's. Springs kept the hot anions from pairing. So fast a quench leaves more disorder than a real glass has, and the composition may really crystallise or unmix. VASP then calculated the cells in r²SCAN+rVV10 at one k-point, without spin. A cell counts as relaxed if no force is over 0.15 eV/Å. A learned potential proposes how the ions follow a strain or a field, and directions in which it slides are pinned. That can leave one cell's modulus a fifth too high. The moduli are Voigt's averages, an upper bound. Neighbours are counted within 1.32 times the cation's usual distance to its three nearest anions, and their means are over the cations. The mean bond length averages each kind of bond's median. The formation energy is from the elements' crystals and molecules, whose runs had their own cutoff and k-meshes, with no correction. The electrons' responses are plain r²SCAN's. The spectrum is of independent electrons on a finer mesh, with the empty bands raised by HSE06's shift. Tauc's line is fitted where α is 30,000 to 200,000 per cm, and no gap is given where it ends well below the cells' lowest transitions. The index is at 633 nm, from ε∞ in a finite field, with that spectrum's dispersion.", "check_against_measurements": {"summary": "Against measurements on dense films and bulk glasses of oxides and oxynitrides, this method's mean error, and its root-mean-square error in a change, were: density 1% low and 5% (45 cases); Young's modulus 18% low and 21% (29 cases); index 1% high and 3% (34 cases); dielectric constant κ 3% low and 37% (76 cases); Tauc gap 13% low and 23% (31 cases, and 1 with no value). Over amorphous materials of all sorts, they were 1% high and 2% for 50 bond lengths, and 1% high and 13% for 53 coordination numbers. No formation energy or thermal conductivity was compared.", "properties": {"density": {"bar": "met", "least_change_taken_as_resolved": "12%"}, "Young's modulus": {"bar": "missed, with an error in a change of 21% (23% among films), against a bar of 11% and 64% for predicting no change", "least_change_taken_as_resolved": "26%"}, "refractive index": {"bar": "missed, with an error in a change of 4.1% among films, against a bar of 3.5% and 19% for predicting no change", "least_change_taken_as_resolved": "7%"}, "dielectric constant κ": {"bar": "missed, with an error in a change of 37% (45% among films), against a bar of 15% and 90% for predicting no change", "least_change_taken_as_resolved": "57%"}, "Tauc gap": {"bar": "missed, with an error in a change of 23%, against a bar of 9% and 39% for predicting no change", "least_change_taken_as_resolved": "26%"}, "mean bond length": {"bar": "missed, with an error in a change of 2.7% among films, against a bar of 2% and 22% for predicting no change", "least_change_taken_as_resolved": "4%"}, "mean coordination number": {"bar": "missed, with an error in a change of 13% (15% among films), against a bar of 10% and 69% for predicting no change", "least_change_taken_as_resolved": "17%"}}}, "atoms_in_the_cell": {"Al": 12, "Ge": 22, "O": 66, "Ti": 2}, "density_g_per_cm3": 4.0, "youngs_modulus_gpa": 88.333, "mean_coordination": 4.528, "mean_bond_length_angstrom": 1.792, "formation_energy_ev_per_atom": -2.227, "bulk_modulus_gpa": 60.221, "shear_modulus_gpa": 35.178, "failures": [], "structure_from_the_learned_potential": {"cubic_cell_side_angstrom": 10.858, "positions_angstrom": {"Al": [[6.549, 8.983, 0.735], [7.412, 0.726, 2.653], [4.759, 8.585, 6.312], [7.494, 2.089, 7.808], [3.323, 3.928, 1.177], [10.101, 0.395, 7.115], [10.452, 9.044, 1.101], [2.733, 1.556, 10.006], [6.111, 1.844, 10.392], [8.973, 6.946, 10.496], [0.583, 7.108, 9.337], [1.504, 0.397, 1.833]], "Ge": [[6.471, 7.613, 8.751], [3.191, 0.158, 7.604], [1.912, 8.172, 2.812], [7.279, 4.61, 9.63], [0.335, 3.922, 5.406], [4.127, 6.972, 0.117], [5.221, 7.084, 3.101], [5.897, 3.982, 5.719], [8.192, 8.387, 2.851], [2.098, 4.452, 9.237], [4.88, 0.365, 4.941], [0.83, 5.154, 2.703], [10.059, 4.376, 8.366], [10.386, 1.073, 10.433], [10.039, 1.349, 4.081], [7.957, 10.43, 5.68], [2.255, 9.02, 5.726], [7.164, 7.156, 5.39], [5.83, 3.908, 2.788], [3.148, 3.073, 6.688], [4.707, 0.851, 1.596], [9.388, 7.975, 7.454]], "O": [[2.87, 10.648, 9.421], [8.46, 1.116, 6.721], [1.772, 10.31, 6.823], [6.368, 3.105, 4.249], [10.567, 7.775, 10.728], [4.151, 3.938, 5.542], [10.684, 0.54, 5.501], [8.714, 1.982, 2.502], [9.968, 3.05, 4.539], [6.993, 1.149, 9.134], [2.932, 1.858, 8.175], [3.168, 7.779, 6.476], [1.967, 3.988, 2.199], [6.217, 10.609, 5.916], [3.889, 9.759, 5.083], [10.083, 5.943, 9.119], [6.303, 9.071, 9.815], [7.235, 9.795, 2.226], [0.86, 5.275, 4.444], [8.761, 6.929, 6.239], [8.434, 3.636, 8.5], [3.059, 8.359, 0.008], [3.063, 4.45, 7.813], [3.902, 1.284, 6.102], [5.454, 7.686, 4.81], [4.019, 5.371, 0.557], [6.223, 2.982, 7.072], [9.844, 10.532, 0.435], [6.486, 1.276, 1.199], [4.575, 2.947, 1.978], [3.613, 7.894, 2.918], [6.096, 3.555, 10.201], [1.943, 6.106, 9.708], [10.522, 0.846, 8.715], [1.588, 2.834, 5.934], [5.0, 10.038, 0.731], [8.41, 0.406, 4.171], [0.313, 1.031, 2.844], [3.14, 0.636, 2.289], [6.74, 5.473, 5.721], [6.319, 8.007, 7.027], [7.233, 6.946, 3.339], [1.269, 1.139, 0.178], [8.362, 5.29, 10.799], [10.368, 4.706, 6.714], [4.38, 1.443, 10.707], [5.569, 0.67, 3.36], [5.522, 7.483, 1.275], [8.347, 7.801, 8.941], [1.282, 9.454, 1.713], [4.459, 9.778, 7.784], [9.512, 2.532, 10.858], [7.87, 8.831, 4.736], [9.106, 9.68, 6.938], [10.122, 4.694, 2.089], [4.666, 7.447, 9.316], [8.086, 7.978, 0.836], [0.207, 8.045, 7.892], [2.719, 3.332, 10.453], [6.564, 5.853, 8.685], [4.929, 5.366, 3.194], [0.579, 3.545, 9.019], [1.256, 8.693, 4.371], [9.873, 8.583, 2.7], [7.232, 4.139, 1.842], [1.195, 6.761, 2.099]], "Ti": [[8.909, 3.503, 1.502], [4.239, 9.436, 9.894]]}}, "structure_relaxed_by_dft": {"cubic_cell_side_angstrom": 10.846, "positions_angstrom": {"Al": [[6.558, 8.973, 0.737], [7.404, 0.728, 2.648], [4.745, 8.569, 6.302], [7.481, 2.081, 7.806], [3.319, 3.922, 1.191], [10.097, 0.398, 7.096], [10.435, 9.049, 1.088], [2.732, 1.553, 9.996], [6.107, 1.831, 10.382], [8.974, 6.93, 10.481], [0.599, 7.106, 9.334], [1.498, 0.406, 1.832]], "Ge": [[6.469, 7.609, 8.739], [3.164, 0.152, 7.599], [1.907, 8.165, 2.793], [7.257, 4.599, 9.619], [0.325, 3.938, 5.405], [4.12, 6.968, 0.13], [5.22, 7.074, 3.097], [5.89, 3.974, 5.721], [8.195, 8.381, 2.859], [2.123, 4.45, 9.232], [4.86, 0.357, 4.935], [0.824, 5.155, 2.699], [10.052, 4.364, 8.376], [10.375, 1.083, 10.407], [10.011, 1.367, 4.063], [7.945, 10.427, 5.678], [2.23, 8.986, 5.73], [7.16, 7.147, 5.383], [5.825, 3.895, 2.795], [3.148, 3.061, 6.679], [4.705, 0.847, 1.605], [9.391, 7.963, 7.437]], "O": [[2.852, 10.625, 9.42], [8.449, 1.121, 6.713], [1.736, 10.28, 6.83], [6.374, 3.085, 4.253], [10.563, 7.78, 10.71], [4.146, 3.933, 5.523], [10.669, 0.553, 5.481], [8.71, 1.986, 2.491], [9.945, 3.071, 4.53], [7.0, 1.133, 9.131], [2.907, 1.851, 8.171], [3.159, 7.747, 6.475], [1.957, 3.975, 2.207], [6.198, 10.589, 5.912], [3.862, 9.741, 5.077], [10.085, 5.935, 9.136], [6.302, 9.075, 9.804], [7.242, 9.787, 2.221], [0.845, 5.302, 4.443], [8.768, 6.917, 6.217], [8.419, 3.624, 8.49], [3.054, 8.365, 0.013], [3.101, 4.439, 7.815], [3.872, 1.276, 6.093], [5.445, 7.685, 4.801], [4.016, 5.365, 0.571], [6.198, 2.968, 7.08], [9.814, 10.523, 0.406], [6.487, 1.279, 1.197], [4.566, 2.929, 1.984], [3.607, 7.872, 2.893], [6.068, 3.542, 10.183], [1.964, 6.109, 9.702], [10.534, 0.869, 8.686], [1.576, 2.847, 5.935], [5.006, 10.019, 0.758], [8.385, 0.421, 4.164], [0.304, 1.034, 2.833], [3.131, 0.634, 2.289], [6.742, 5.46, 5.711], [6.31, 7.997, 7.012], [7.236, 6.932, 3.346], [1.267, 1.146, 0.178], [8.347, 5.279, 10.787], [10.348, 4.714, 6.722], [4.382, 1.416, 10.684], [5.562, 0.656, 3.355], [5.529, 7.475, 1.275], [8.345, 7.784, 8.926], [1.275, 9.456, 1.703], [4.449, 9.768, 7.77], [9.5, 2.546, 10.83], [7.873, 8.829, 4.732], [9.1, 9.673, 6.945], [10.105, 4.707, 2.066], [4.668, 7.446, 9.316], [8.087, 7.959, 0.832], [0.228, 8.019, 7.869], [2.733, 3.323, 10.454], [6.557, 5.843, 8.663], [4.923, 5.353, 3.203], [0.598, 3.542, 9.023], [1.243, 8.672, 4.358], [9.877, 8.587, 2.692], [7.212, 4.136, 1.826], [1.198, 6.752, 2.069]], "Ti": [[8.895, 3.506, 1.487], [4.243, 9.441, 9.9]]}}, "run_times": ["melt and quench on the learned potential PET-MAD-S 1.6 (with VASP's single points, to correct its pressure), 6 runs (102 atoms): 7,479 to 16,207 s each on 4 vCPUs (AMD EPYC).", "r²SCAN+rVV10 relaxation in VASP, 6 runs (102 atoms): 434 to 2,435 s each on 16 vCPUs (AMD EPYC, Intel Xeon).", "r²SCAN response to a field in VASP, 4 runs (102 atoms): 2,244 to 3,577 s each on 16 vCPUs (AMD EPYC).", "r²SCAN response to a field in VASP (again, by damped steps, as the Born charges had missed their sum rule), 2 runs (102 atoms): 2,598 to 3,592 s each on 16 vCPUs (AMD EPYC, Intel Xeon).", "r²SCAN+rVV10 force constants in VASP, 4 runs (102 atoms): 838 to 1,470 s each on 16 vCPUs (AMD EPYC, Intel Xeon).", "r²SCAN+rVV10 elastic constants in VASP, 6 runs (102 atoms): 1,617 to 2,805 s each on 16 vCPUs (AMD EPYC, Intel Xeon).", "HSE06 levels in VASP, 4 runs (102 atoms): 234 to 455 s each on 16 vCPUs (AMD EPYC, Intel Xeon).", "r²SCAN optical spectrum in VASP, 4 runs (102 atoms): 856 to 1,177 s each on 16 vCPUs (AMD EPYC)."]}